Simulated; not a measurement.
{"formula": "Ga3AlN4", "space_group": "Pm", "property": "point defect", "of": {"defect": "Mg on Al's site"}, "method": {"name": "r²SCAN supercell at one k-point, searched from several starting structures in PBEsol, corrected for its size, and set against HSE06's band edges", "program": "VASP 6.6.1, with our DFT code for the band edges and the permittivity, and pydefect 0.10.1 for the correction", "known_error": "Twenty-four acceptors' levels were 0.26 eV from measured ones on average, and mostly too deep, and localised holes were up to 0.8 eV too deep; formation energies were 0.5 eV off for Schottky and Frenkel pairs, nearly all in halides, and a like calculation of neutral oxygen vacancies was 0.8 eV off."}, "notes": ["Charges from +1 to −1 were calculated, in a supercell of 64 atoms whose images lie 9.8 Å apart. There, at one mean-value k-point, away from Γ, VASP relaxed eight defect structures with PBEsol, and then, with r²SCAN, the best at each charge that the defect held. A relaxation stops, often at its first step in the second functional, once it is predicted to gain under 4 meV more in the first or 8 meV in the second, and that gain is counted. One that runs out of steps may have up to 50 meV left. The size correction (after Kumagai and Oba) uses a static permittivity of 9.0 to 10.1 by axis.", "The remaining notes are on the crystal's structure and ground state.", "The gap in r²SCAN is typically 20 to 30% too narrow, by our tests."], "caution": "Some of these results are doubtful; see the notes after them.", "structure": {"cell": {"a": 5.139, "b": 3.163, "c": 5.477, "beta": 90.04}, "sites": [["Ga", "1a", 0, 0, 0], ["Ga", "1a", 0.4994, 0, 0.6653], ["Ga", "1b", 0.0001, 0.5, 0.4964], ["Al", "1b", 0.4987, 0.5, 0.1642], ["N", "1a", 0.3819, 0, 0.0055], ["N", "1a", 0.879, 0, 0.6653], ["N", "1b", 0.3798, 0.5, 0.4909], ["N", "1b", 0.8675, 0.5, 0.1642]], "relaxed_in": "r²SCAN", "starting_structure": "a calculated one from the Materials Project"}, "values": {"host_band_gap_eV": 3.72, "stable_charges": [0, -1], "further_charges_may_be_stable": true, "transition_levels": [{"charges": "0/-1", "above_valence_band_eV": 0.49, "below_conduction_band_eV": 3.23, "kind": "hole localised at the defect"}], "formation_energy_with_fermi_level_at_valence_band_top_eV": {"0": 2.12, "-1": 2.61}, "formation_energy_with_fermi_level_in_mid_gap_eV": 0.75, "growth_for_these_energies": {"favours_the_defect": "most", "chemical_potentials_from_elements_at_0_K_eV": {"Mg": -0.85, "Al": -2.23}, "in_equilibrium_with": ["N₂ gas at 1000 K and 1 bar", "solid GaN from the Materials Project", "solid Mg₃N₂ from the Materials Project"]}, "unpaired_electrons": {"0": 1, "-1": 0}}, "ground_state": {"method": "r²SCAN", "program": "our DFT code", "energy_above_hull_meV_per_atom": 4, "magnetic_order": "none"}, "notes_on_the_results": {"notes": ["Aligned by the mean electrostatic potential, HSE06's valence-band top lies 0.58 eV below r²SCAN's, and its conduction-band bottom 0.26 eV above r²SCAN's, whose gap is 2.88 eV with the supercell's settings. Unless it is said below, a deep level stays put while those edges move, so its depth changes by that edge's shift.", "At the level (0/−1) the hole is localised on a single N (one with 3 Ga and 1 Mg neighbours). Its energy is taken from the orbital that it empties, in the distorted cell with that orbital filled, since r²SCAN would spread it out, and moves with the valence-band top from r²SCAN to HSE06. In our tests holes that spread this far over their neighbours came out 0.2 to 0.3 eV too deep in a cell of the usual size. It isn't known whether the defect can turn positive, since no starting structure put a second hole into the first one's distortion.", "At a charge of −1, it has 4 N at 2.03 Å, where Al had 4 N at 1.90 Å. At a charge of 0 the defect has the localised hole. 49% of its orbital is on one N, with 6% on another N nearby. The first N's 3 bonds to Ga, of 1.91 Å, lengthen by 0.04 Å, and its bond to Mg, of 2.03 Å, lengthens by 0.15 Å.", "These energies put the crystal 4 meV per atom above its competing phases of other formulas, which is within the functional's error, so it is taken as level with them, which narrows the chemical potentials' range or fixes them.", "The following capture's numbers are only for information, and aren't settled, since the carrier is loosely trapped, and in GaN such a one's emission came out 0.8 eV too low. At a charge of 0 the defect can capture an electron from the conduction-band bottom, which frees 3.23 eV. The atoms then move, by 1.2 amu^½ Å in mass-weighted distance, and give 0.49 eV to phonons, so the emission peaks at 2.73 eV. Of that relaxation, 0.17 eV is the correction for the cell's size, mostly for the ions' polarisation beyond it. The motion and its forces are only those within the cell. By the forces that set off that motion, the phonons' mean energy is 59 meV, and so the Huang–Rhys factor is 8.3. That makes the band 0.40 eV wide at half its height in the cold, and 0.45 eV at 300 K. The two states' parabolas cross 3.8 eV up, which is the classical barrier to capture without light. Any error in HSE06's gap passes into these energies.", "With the Fermi level at the valence-band top, the formation energy is 4.19 eV at a charge of +1. By these runs that charge is never stable, and in a larger cell the defect may not keep it.", "N₂ is taken as no richer than at 1000 K and 1 bar, and all else is at 0 K. With the Fermi level less than 1.11 eV below the conduction-band bottom its energy is below zero, so it would form until it had pushed the Fermi level back.", "Only the nearest neighbours are listed, so longer bonds may be left out. HSE06 often makes so wide a gap too narrow, by a few tenths of an eV or, in the widest, by over 2 eV, so levels may lie further from one edge or both than is given, and one just inside the true gap may be missed. The edges' error also passes into the formation energies of charged states, and of those with a shallow or localised carrier.", "The remaining notes are on the crystal's structure and ground state.", "An estimate puts this formula's other structure higher. It rests on a stored DFT result in our DFT code's r²SCAN."]}, "run_times": {"this_property": ["Our DFT code, r²SCAN single point (8 atoms, 90 k-points): 5 s on 4 vCPUs (AMD EPYC 9R45).", "Our DFT code, HSE06 single point with band energies (8 atoms, 108 k-points, bands at 1 k-point): 26 s on 16 vCPUs (Intel Xeon).", "Our DFT code, r²SCAN single point with band energies (8 atoms, 216 k-points, bands at 4 k-points): 6 s on 4 vCPUs (AMD EPYC 9R45).", "Our DFT code, r²SCAN DFPT Γ-point phonons, permittivity and Born charges with their ground state (8 atoms, 168 k-points, further k-points of its own for the field's response): 50 s on 4 vCPUs (Intel Xeon Platinum 8488C).", "pydefect, finite-size charge corrections, 11 runs: 2 to 3 s each on 4 vCPUs (Intel Xeon), summing to 23 s.", "Its runs, timed or not, include those on the perfect crystal, and any on an element, but not those behind its hull of competing phases."]}}